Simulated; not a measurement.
{"series": "Ta on Ge in rutile GeO₂", "what_changes": "the dopant's concentration, and with it the shape of its ordered array", "about": "These values are gathered from the members' own records, and the series may have further members that aren't given here. A pair of members is compared in the methods that have both. The methods disagree on it if two put it in opposite orders, each by more than any stated margin, and it's otherwise too close to tell if one is within that margin. Signs are counted likewise. A percentage is null where the mean size is within the margin. Agreement between methods doesn't show that they're right.", "quantities": [{"quantity": "free electrons for each dopant, with holes negative", "methods_and_checks": ["Plane-wave PAW calculations in VASP 6.6.1 (our patched build) of ordered supercells with the undoped lattice, on r²SCAN's structures (with rVV10 in a layered host), with no spin–orbit coupling. Our own script unfolds their bands onto the host's."], "members": [{"member": "2.08% of the Ge sites (7.5×10²⁰ cm⁻³)", "note": "In r²SCAN, TASK and LAK it has a moment. In r²SCAN and LAK its own states pin the Fermi level, so its carriers are a rough estimate, which is very sensitive to its bonds and the k-mesh. In TASK other states lie between the host's edges, so the cell's own gap is narrower.", "r²SCAN": 0.27, "TASK": 0.0, "LAK": 0.04}, {"member": "4.17% of the Ge sites (1.5×10²¹ cm⁻³)", "note": "In HSE06, r²SCAN, TASK and LAK it has a moment. In r²SCAN its own states pin the Fermi level, so its carriers are a rough estimate, which is very sensitive to its bonds and the k-mesh. In LAK a band edge isn't well defined. In HSE06 and TASK other states lie between the host's edges, so the cell's own gap is narrower.", "HSE06": 0.0, "r²SCAN": 0.11, "TASK": 0.0, "LAK": 0.0}, {"member": "6.25% of the Ge sites (2.2×10²¹ cm⁻³)", "note": "In HSE06, r²SCAN, TASK and LAK it has a moment. In r²SCAN its own states pin the Fermi level, so its carriers are a rough estimate, which is very sensitive to its bonds and the k-mesh. In LAK a band edge isn't well defined. In HSE06 and TASK other states lie between the host's edges, so the cell's own gap is narrower.", "HSE06": 0.0, "r²SCAN": 0.08, "TASK": 0.0, "LAK": 0.0}], "agreement": {"margin": 0.15, "all methods": {"on_each_member's_sign": {"agree": 0, "disagree": 0, "too_close_to_tell": 3}, "on_each_pair's_order": {"agree": 0, "disagree": 0, "too_close_to_tell": 3}}, "TASK against r²SCAN": {"on_each_member's_sign": {"agree": 0, "disagree": 0, "too_close_to_tell": 3}, "on_each_pair's_order": {"agree": 0, "disagree": 0, "too_close_to_tell": 3}, "mean_difference": -0.153, "mean_absolute_difference_as_percent_of_the_mean_size": 100.0, "mean_absolute_difference_in_changes_between_members_as_percent_of_their_mean_size": null}, "LAK against r²SCAN": {"on_each_member's_sign": {"agree": 0, "disagree": 0, "too_close_to_tell": 3}, "on_each_pair's_order": {"agree": 0, "disagree": 0, "too_close_to_tell": 3}, "mean_difference": -0.14, "mean_absolute_difference_as_percent_of_the_mean_size": 91.3, "mean_absolute_difference_in_changes_between_members_as_percent_of_their_mean_size": null}, "HSE06 against r²SCAN": {"on_each_member's_sign": {"agree": 0, "disagree": 0, "too_close_to_tell": 2}, "on_each_pair's_order": {"agree": 0, "disagree": 0, "too_close_to_tell": 1}, "mean_difference": -0.095, "mean_absolute_difference_as_percent_of_the_mean_size": null, "mean_absolute_difference_in_changes_between_members_as_percent_of_their_mean_size": null}}}, {"quantity": "the gap between the cell's own filled and empty bands, at the undoped lattice, in eV", "methods_and_checks": ["Plane-wave PAW calculations in VASP 6.6.1 (our patched build) of ordered supercells with the undoped lattice, on r²SCAN's structures (with rVV10 in a layered host), with no spin–orbit coupling. Our own script unfolds their bands onto the host's. It's over the k-points that were run, and counts the dopant's own bands. It's negative where they overlap, and isn't given where the carriers are clearly free or a band is partly filled."], "members": [{"member": "2.08% of the Ge sites (7.5×10²⁰ cm⁻³)", "note": "In r²SCAN, TASK and LAK it has a moment. In r²SCAN and LAK its own states pin the Fermi level, so its carriers are a rough estimate, which is very sensitive to its bonds and the k-mesh. In TASK other states lie between the host's edges, so the cell's own gap is narrower.", "TASK": 0.096}, {"member": "4.17% of the Ge sites (1.5×10²¹ cm⁻³)", "note": "In HSE06, r²SCAN, TASK and LAK it has a moment. In r²SCAN its own states pin the Fermi level, so its carriers are a rough estimate, which is very sensitive to its bonds and the k-mesh. In LAK a band edge isn't well defined. In HSE06 and TASK other states lie between the host's edges, so the cell's own gap is narrower.", "HSE06": 0.435, "TASK": 0.161, "LAK": -0.024}, {"member": "6.25% of the Ge sites (2.2×10²¹ cm⁻³)", "note": "In HSE06, r²SCAN, TASK and LAK it has a moment. In r²SCAN its own states pin the Fermi level, so its carriers are a rough estimate, which is very sensitive to its bonds and the k-mesh. In LAK a band edge isn't well defined. In HSE06 and TASK other states lie between the host's edges, so the cell's own gap is narrower.", "HSE06": 0.466, "TASK": 0.167, "LAK": -0.023}], "agreement": {"margin": 0.01, "all methods": {"on_each_member's_sign": {"agree": 0, "disagree": 2}, "on_each_pair's_order": {"agree": 0, "disagree": 0, "too_close_to_tell": 1}}, "HSE06 against TASK": {"on_each_member's_sign": {"agree": 2, "disagree": 0}, "on_each_pair's_order": {"agree": 0, "disagree": 0, "too_close_to_tell": 1}, "mean_difference": 0.287, "mean_absolute_difference_as_percent_of_the_mean_size": 174.7, "mean_absolute_difference_in_changes_between_members_as_percent_of_their_mean_size": null}, "LAK against TASK": {"on_each_member's_sign": {"agree": 0, "disagree": 2}, "on_each_pair's_order": {"agree": 0, "disagree": 0, "too_close_to_tell": 1}, "mean_difference": -0.188, "mean_absolute_difference_as_percent_of_the_mean_size": 114.3, "mean_absolute_difference_in_changes_between_members_as_percent_of_their_mean_size": null}}}, {"quantity": "the change in the gap between the host's band edges, at the undoped lattice, in eV", "methods_and_checks": ["Plane-wave PAW calculations in VASP 6.6.1 (our patched build) of ordered supercells with the undoped lattice, on r²SCAN's structures (with rVV10 in a layered host), with no spin–orbit coupling. Our own script unfolds their bands onto the host's. None of these functionals has the carriers' dynamical screening, which narrows a real doped crystal's gap, and only the hybrid has part of their exchange. The gap's narrowing by carriers missed our check: for Si in β-Ga₂O₃ and Zn in GaAs, HSE06 gave only about 12% of that inferred from measurements, and the meta-GGAs about 5%. For 11 isovalent dopants in tetrahedral hosts and In₂O₃, HSE06's change of gap, with the lattice free, always had the measured sign, and a median error of 0.02 eV, or 18% (15 to 34% in the meta-GGAs). It missed our check on the differences between one host's dopants. The array's shape matters. For 147 dopants in two shapes of cell, scaled to one concentration, r²SCAN's change of gap differed by a median of 0.012 eV (28% of it), and for one in ten by over 0.04 eV, or more than its own size. The edges are the host's own, at Γ and at Γ, and each is the mean of any states that the dopant splits, at one k-point of the cell. Its own states, a split-off one or another valley may lie further into the gap."], "members": [{"member": "2.08% of the Ge sites (7.5×10²⁰ cm⁻³)", "note": "In r²SCAN, TASK and LAK it has a moment. In r²SCAN and LAK its own states pin the Fermi level, so its carriers are a rough estimate, which is very sensitive to its bonds and the k-mesh. In TASK other states lie between the host's edges, so the cell's own gap is narrower.", "r²SCAN": 0.105, "TASK": 0.112, "LAK": 0.098}, {"member": "4.17% of the Ge sites (1.5×10²¹ cm⁻³)", "note": "In HSE06, r²SCAN, TASK and LAK it has a moment. In r²SCAN its own states pin the Fermi level, so its carriers are a rough estimate, which is very sensitive to its bonds and the k-mesh. In LAK a band edge isn't well defined. In HSE06 and TASK other states lie between the host's edges, so the cell's own gap is narrower.", "HSE06": 0.212, "r²SCAN": 0.212, "TASK": 0.216}, {"member": "6.25% of the Ge sites (2.2×10²¹ cm⁻³)", "note": "In HSE06, r²SCAN, TASK and LAK it has a moment. In r²SCAN its own states pin the Fermi level, so its carriers are a rough estimate, which is very sensitive to its bonds and the k-mesh. In LAK a band edge isn't well defined. In HSE06 and TASK other states lie between the host's edges, so the cell's own gap is narrower.", "HSE06": 0.305, "r²SCAN": 0.307, "TASK": 0.315}], "agreement": {"margin": 0.01, "all methods": {"on_each_member's_sign": {"agree": 3, "disagree": 0}, "on_each_pair's_order": {"agree": 3, "disagree": 0}}, "TASK against r²SCAN": {"on_each_member's_sign": {"agree": 3, "disagree": 0}, "on_each_pair's_order": {"agree": 3, "disagree": 0}, "mean_difference": 0.00633, "mean_absolute_difference_as_percent_of_the_mean_size": 3.0, "mean_absolute_difference_in_changes_between_members_as_percent_of_their_mean_size": 2.0}, "HSE06 against r²SCAN": {"on_each_member's_sign": {"agree": 2, "disagree": 0}, "on_each_pair's_order": {"agree": 1, "disagree": 0}, "mean_difference": -0.001, "mean_absolute_difference_as_percent_of_the_mean_size": 0.4, "mean_absolute_difference_in_changes_between_members_as_percent_of_their_mean_size": 2.1}}}, {"quantity": "the change in the gap once the lattice is free, in eV", "methods_and_checks": ["Plane-wave PAW calculations in VASP 6.6.1 (our patched build) of ordered supercells with the undoped lattice, on r²SCAN's structures (with rVV10 in a layered host), with no spin–orbit coupling. Our own script unfolds their bands onto the host's. None of these functionals has the carriers' dynamical screening, which narrows a real doped crystal's gap, and only the hybrid has part of their exchange. The gap's narrowing by carriers missed our check: for Si in β-Ga₂O₃ and Zn in GaAs, HSE06 gave only about 12% of that inferred from measurements, and the meta-GGAs about 5%. For 11 isovalent dopants in tetrahedral hosts and In₂O₃, HSE06's change of gap, with the lattice free, always had the measured sign, and a median error of 0.02 eV, or 18% (15 to 34% in the meta-GGAs). It missed our check on the differences between one host's dopants. The array's shape matters. For 147 dopants in two shapes of cell, scaled to one concentration, r²SCAN's change of gap differed by a median of 0.012 eV (28% of it), and for one in ten by over 0.04 eV, or more than its own size. The edges are the host's own, at Γ and at Γ, and each is the mean of any states that the dopant splits, at one k-point of the cell. Its own states, a split-off one or another valley may lie further into the gap. To that is added the undoped host's change of gap, in r²SCAN, under the strain that would free the doped cell."], "members": [{"member": "2.08% of the Ge sites (7.5×10²⁰ cm⁻³)", "note": "In r²SCAN, TASK and LAK it has a moment. In r²SCAN and LAK its own states pin the Fermi level, so its carriers are a rough estimate, which is very sensitive to its bonds and the k-mesh. In TASK other states lie between the host's edges, so the cell's own gap is narrower.", "r²SCAN": -0.002, "TASK": 0.005, "LAK": -0.009}, {"member": "4.17% of the Ge sites (1.5×10²¹ cm⁻³)", "note": "In HSE06, r²SCAN, TASK and LAK it has a moment. In r²SCAN its own states pin the Fermi level, so its carriers are a rough estimate, which is very sensitive to its bonds and the k-mesh. In LAK a band edge isn't well defined. In HSE06 and TASK other states lie between the host's edges, so the cell's own gap is narrower.", "HSE06": -0.003, "r²SCAN": -0.003, "TASK": 0.001}, {"member": "6.25% of the Ge sites (2.2×10²¹ cm⁻³)", "note": "In HSE06, r²SCAN, TASK and LAK it has a moment. In r²SCAN its own states pin the Fermi level, so its carriers are a rough estimate, which is very sensitive to its bonds and the k-mesh. In LAK a band edge isn't well defined. In HSE06 and TASK other states lie between the host's edges, so the cell's own gap is narrower.", "HSE06": -0.007, "r²SCAN": -0.005, "TASK": 0.003}], "agreement": {"margin": 0.01, "all methods": {"on_each_member's_sign": {"agree": 0, "disagree": 0, "too_close_to_tell": 3}, "on_each_pair's_order": {"agree": 0, "disagree": 0, "too_close_to_tell": 3}}, "TASK against r²SCAN": {"on_each_member's_sign": {"agree": 0, "disagree": 0, "too_close_to_tell": 3}, "on_each_pair's_order": {"agree": 0, "disagree": 0, "too_close_to_tell": 3}, "mean_difference": 0.00633, "mean_absolute_difference_as_percent_of_the_mean_size": null, "mean_absolute_difference_in_changes_between_members_as_percent_of_their_mean_size": null}, "HSE06 against r²SCAN": {"on_each_member's_sign": {"agree": 0, "disagree": 0, "too_close_to_tell": 2}, "on_each_pair's_order": {"agree": 0, "disagree": 0, "too_close_to_tell": 1}, "mean_difference": -0.001, "mean_absolute_difference_as_percent_of_the_mean_size": null, "mean_absolute_difference_in_changes_between_members_as_percent_of_their_mean_size": null}}}, {"quantity": "the Fermi level's depth into the conduction band, in eV", "methods_and_checks": ["Plane-wave PAW calculations in VASP 6.6.1 (our patched build) of ordered supercells with the undoped lattice, on r²SCAN's structures (with rVV10 in a layered host), with no spin–orbit coupling. Our own script unfolds their bands onto the host's. The rise of the absorption edge, or of the Fermi level over the valence edge, missed our check: for 10 donors in oxides and GaN, HSE06's was always above the measured one, by a median of 0.24 eV, or 82%, and the meta-GGAs' by 0.23 to 0.29 eV. It had the right order in 39 of the 41 pairs of one lab's samples that differ by over 0.05 eV. Between two shapes of cell, for 120 donors and acceptors in r²SCAN, the dopant's effect on the Fermi level differed by a median of 0.006 eV (2% of its depth), and for one in ten by over 0.04 eV (9%). Its effect on the mass differed by under 4% of the mass for nine in ten."], "members": [{"member": "2.08% of the Ge sites (7.5×10²⁰ cm⁻³)", "note": "In r²SCAN, TASK and LAK it has a moment. In r²SCAN and LAK its own states pin the Fermi level, so its carriers are a rough estimate, which is very sensitive to its bonds and the k-mesh. In TASK other states lie between the host's edges, so the cell's own gap is narrower.", "r²SCAN": 0.414, "LAK": 0.121}, {"member": "4.17% of the Ge sites (1.5×10²¹ cm⁻³)", "note": "In HSE06, r²SCAN, TASK and LAK it has a moment. In r²SCAN its own states pin the Fermi level, so its carriers are a rough estimate, which is very sensitive to its bonds and the k-mesh. In LAK a band edge isn't well defined. In HSE06 and TASK other states lie between the host's edges, so the cell's own gap is narrower.", "r²SCAN": 0.355}, {"member": "6.25% of the Ge sites (2.2×10²¹ cm⁻³)", "note": "In HSE06, r²SCAN, TASK and LAK it has a moment. In r²SCAN its own states pin the Fermi level, so its carriers are a rough estimate, which is very sensitive to its bonds and the k-mesh. In LAK a band edge isn't well defined. In HSE06 and TASK other states lie between the host's edges, so the cell's own gap is narrower.", "r²SCAN": 0.368}]}, {"quantity": "the rise of the vertical absorption edge with electrons, at the undoped lattice, in eV", "methods_and_checks": ["Plane-wave PAW calculations in VASP 6.6.1 (our patched build) of ordered supercells with the undoped lattice, on r²SCAN's structures (with rVV10 in a layered host), with no spin–orbit coupling. Our own script unfolds their bands onto the host's. None of these functionals has the carriers' dynamical screening, which narrows a real doped crystal's gap, and only the hybrid has part of their exchange. The rise of the absorption edge, or of the Fermi level over the valence edge, missed our check: for 10 donors in oxides and GaN, HSE06's was always above the measured one, by a median of 0.24 eV, or 82%, and the meta-GGAs' by 0.23 to 0.29 eV. It had the right order in 39 of the 41 pairs of one lab's samples that differ by over 0.05 eV."], "members": [{"member": "2.08% of the Ge sites (7.5×10²⁰ cm⁻³)", "note": "In r²SCAN, TASK and LAK it has a moment. In r²SCAN and LAK its own states pin the Fermi level, so its carriers are a rough estimate, which is very sensitive to its bonds and the k-mesh. In TASK other states lie between the host's edges, so the cell's own gap is narrower.", "r²SCAN": 0.58, "LAK": 0.235}, {"member": "4.17% of the Ge sites (1.5×10²¹ cm⁻³)", "note": "In HSE06, r²SCAN, TASK and LAK it has a moment. In r²SCAN its own states pin the Fermi level, so its carriers are a rough estimate, which is very sensitive to its bonds and the k-mesh. In LAK a band edge isn't well defined. In HSE06 and TASK other states lie between the host's edges, so the cell's own gap is narrower.", "r²SCAN": 0.619}, {"member": "6.25% of the Ge sites (2.2×10²¹ cm⁻³)", "note": "In HSE06, r²SCAN, TASK and LAK it has a moment. In r²SCAN its own states pin the Fermi level, so its carriers are a rough estimate, which is very sensitive to its bonds and the k-mesh. In LAK a band edge isn't well defined. In HSE06 and TASK other states lie between the host's edges, so the cell's own gap is narrower.", "r²SCAN": 0.73}]}, {"quantity": "the lattice's mean linear strain over the dopants' density, in Å³", "methods_and_checks": ["r²SCAN in VASP 6.6.1 (our patched build): the stress of an ordered supercell, relaxed at the undoped lattice, over the host's stiffness. Against measured lattices, for 17 dopants in Si, Ge, diamond, GaAs, GaSb and two oxides, the median error in the strain over the dopants' density was 0.25 Å³, or 9%, with every sign right, which passed our check. In those oxides, Nb's in SrTiO₃ was 1% too large, and Sn's in In₂O₃ 37% too small. It has no layered host. "], "members": [{"member": "2.08% of the Ge sites (7.5×10²⁰ cm⁻³)", "note": "In r²SCAN, TASK and LAK it has a moment. In r²SCAN and LAK its own states pin the Fermi level, so its carriers are a rough estimate, which is very sensitive to its bonds and the k-mesh. In TASK other states lie between the host's edges, so the cell's own gap is narrower.", "r²SCAN": 3.15}, {"member": "4.17% of the Ge sites (1.5×10²¹ cm⁻³)", "note": "In HSE06, r²SCAN, TASK and LAK it has a moment. In r²SCAN its own states pin the Fermi level, so its carriers are a rough estimate, which is very sensitive to its bonds and the k-mesh. In LAK a band edge isn't well defined. In HSE06 and TASK other states lie between the host's edges, so the cell's own gap is narrower.", "r²SCAN": 3.14}, {"member": "6.25% of the Ge sites (2.2×10²¹ cm⁻³)", "note": "In HSE06, r²SCAN, TASK and LAK it has a moment. In r²SCAN its own states pin the Fermi level, so its carriers are a rough estimate, which is very sensitive to its bonds and the k-mesh. In LAK a band edge isn't well defined. In HSE06 and TASK other states lie between the host's edges, so the cell's own gap is narrower.", "r²SCAN": 3.01}]}]}